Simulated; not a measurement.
{"material": "amorphous SiO₂/largely crystalline HfO₂ with an oxide layer of 75% Ag and 25% C", "family": "dipole layers between amorphous silica and largely crystalline hafnia", "design": {"dopant": "C", "codopant": "Ag", "share": 75}, "added_cations_1e14_per_cm2": {"Ag": 5.44, "C": 1.81}, "method": "Learned potentials made this structure. NEP89 quenched the two films, and PET-MAD relaxed them, and then, with every mass set to 25 u, melted the middle of the stack at 5000 K, held it at 3200 K for 4.5 ps, cooled it to 1400 K in 9 ps and then to 100 K, and relaxed it. r²SCAN at 500 eV (PAW, Γ point, dipole correction) then relaxed it for up to 12 steps, towards 0.12 eV/Å. Atoms tagged 0 stayed where the potentials put them, and those tagged 2 moved as one body. The undoped stacks' and crystalline oxides' values were calculated beforehand in the DFT code, with the same PAW files. A threshold shift is the vacuum step of a blank, which is the same stack with a layer of HfO₂, less this stack's. In trials with C alone, no chain of bonds joined the silica to the hafnia in 12 of 16 cells. The shift of such a cell is that of two separate faces with the oxide between them, and not of a bonded gate stack. About half of the carbon was free CO₂.", "check_against_measurements": "This method missed its check: for six elements, differences between mean shifts were 0.32 V off, where 0.25 was allowed and predicting no change gives 0.44. That supports a large change's direction, and not its size. The other quantities are unchecked. No measured shift was compared for Ag. No measured shift was compared for C.", "limits": "There is no silicon channel, gate metal or fixed charge, and the layer was put at the interface by hand. The potentials have no explicit long-range electrostatics. PET-MAD's energies favour large dipoles more than r²SCAN's do, so it probably exaggerates differences between layers. The slab's free faces can set its gap. The melt's height is fixed by an assumed volume for each oxide, which the added thickness mostly repeats.", "note": "This is one small glass. Its step scatters from glass to glass by 0.6 to 1.2 V, depending on the layer, so only the mean of many is a prediction. A state's shares are as the DFT code divides it among the atoms, and another division would give other shares.", "zero_of_the_shifts": "The blank only adds HfO₂ to HfO₂, which should shift nothing, yet its vacuum step lies 0.26 ± 0.05 V from that of the stack with no layer, for an unknown cause. So the zero of these shifts is unsure by about that much, and those from the blank were mostly more negative than the measured ones.", "threshold_shift_of_all_cells_V": {"mean": -0.906, "standard_error": 0.093, "cells": 125, "mean_from_the_stack_with_no_layer": -0.631}, "r2SCAN": {"vacuum_step_hafnia_less_silica_eV": -0.352, "slab_gap_eV": 2.416, "highest_filled_state_shares": {"O": 0.44, "Si": 0.0, "Hf": 0.03, "C": 0.0, "Ag": 0.53}, "lowest_empty_state_shares": {"O": 0.44, "Si": 0.04, "Hf": 0.03, "C": 0.02, "Ag": 0.47}, "threshold_shift_V": -1.288, "largest_force_left_eV_per_angstrom": 0.706, "dopants": {"Ag": {"effective_coordination_number": 2.89, "oxygen_bond_angstrom": 2.263, "share_of_its_oxygens_on_Si": 0.46, "share_of_its_oxygens_on_Hf": 0.69}, "C": {"effective_coordination_number": 2.0, "oxygen_bond_angstrom": 1.157, "share_of_its_oxygens_on_Si": 0.0, "share_of_its_oxygens_on_Hf": 0.0}}, "Si_O_Si_bridges": 45, "oxygens_on_one_Si": 6, "O_O_bonds": 0}, "HSE06_on_that_structure": {"vacuum_step_hafnia_less_silica_eV": -0.417, "slab_gap_eV": 3.546}, "structure_from_the_learned_potentials": {"cell_angstrom": [10.5, 10.5, 29.0], "elements": "O O Si O Si O Si O O O O Si O Si O O Si O O O O O O Si O O O O Si O O O Si Si Si O O Si O O Si O Si O O Si Si O O Si O Si Si O Si Si O O O O O O O O O O O Si O O Si Si O O Hf Hf O O O Hf Hf O O O O Hf Hf O Hf O Hf Hf O O O O O O O Hf Hf O O O O O O O O O Hf Hf O O O Hf Hf O O Hf O Hf O O O O Hf O Hf Hf O Hf Hf O O O O O Hf O Hf O O O O O C Ag Ag Ag O O Ag O O C O Ag Ag", "tags": "000011001110110101010000001100001000010110110011101011110100011001001010111221221112122122212111212211112111122112121222212221112221122212121221111111111111111", "positions_angstrom": [[2.664, 7.051, 7.48], [5.564, 3.476, 7.951], [6.219, 0.589, 6.981], [2.446, 10.055, 8.891], [1.321, 3.518, 14.693], [6.416, 9.423, 9.717], [6.163, 3.412, 6.451], [1.375, 8.033, 5.447], [2.677, 2.838, 14.076], [6.766, 6.841, 10.072], [9.603, 1.738, 12.109], [8.824, 4.387, 7.269], [1.024, 4.796, 13.689], [5.653, 2.552, 11.306], [7.292, 1.156, 8.093], [1.6, 3.94, 16.201], [5.41, 6.345, 5.957], [4.241, 7.417, 9.638], [6.736, 7.254, 5.648], [8.528, 0.727, 10.144], [0.376, 8.959, 7.698], [8.032, 5.595, 7.949], [9.531, 3.603, 8.509], [0.558, 3.048, 8.531], [3.46, 4.846, 8.53], [6.916, 9.828, 6.247], [10.224, 6.852, 12.35], [5.914, 1.245, 10.404], [0.179, 8.973, 6.1], [4.008, 6.889, 5.263], [3.392, 2.081, 8.551], [5.607, 4.732, 5.633], [0.028, 5.194, 12.492], [7.649, 8.38, 6.439], [3.836, 6.4, 8.407], [9.908, 4.815, 6.128], [5.872, 1.86, 5.984], [10.008, 1.222, 10.613], [5.21, 6.528, 7.556], [1.172, 7.95, 10.098], [8.507, 2.789, 12.771], [7.77, 8.082, 8.049], [5.67, 8.042, 10.315], [9.37, 6.901, 9.777], [9.162, 8.438, 5.801], [3.307, 0.58, 7.929], [7.968, 6.814, 8.999], [0.293, 10.325, 10.248], [9.205, 4.276, 12.644], [0.934, 4.253, 6.023], [0.694, 5.271, 10.936], [4.21, 3.451, 8.815], [7.053, 0.441, 9.591], [4.193, 0.703, 14.552], [1.0, 9.331, 9.174], [3.418, 1.581, 13.369], [0.987, 2.714, 5.401], [4.776, 3.547, 10.356], [1.383, 4.032, 7.552], [1.86, 5.415, 5.389], [4.829, 0.07, 7.677], [0.514, 2.439, 10.067], [8.108, 2.253, 14.258], [2.594, 0.757, 6.474], [7.766, 3.491, 6.469], [7.101, 2.987, 11.912], [0.278, 0.039, 5.594], [2.464, 6.873, 5.86], [5.261, 8.276, 11.834], [0.528, 1.597, 7.783], [0.15, 6.829, 10.734], [1.073, 1.298, 6.253], [5.046, 5.444, 18.072], [1.847, 1.697, 18.031], [8.872, 5.175, 19.647], [2.503, 8.769, 23.316], [1.032, 8.772, 21.923], [2.4, 3.534, 19.631], [9.003, 8.78, 21.715], [2.505, 1.767, 23.316], [8.716, 8.768, 19.507], [10.152, 0.102, 19.842], [4.953, 10.493, 20.086], [1.357, 0.021, 23.737], [7.649, 6.779, 19.427], [2.504, 5.265, 23.314], [10.42, 3.519, 22.2], [2.204, 5.471, 18.124], [7.757, 5.271, 23.3], [3.802, 7.018, 23.686], [5.167, 7.02, 22.21], [3.502, 1.785, 19.592], [3.801, 0.018, 23.691], [4.809, 8.857, 18.052], [10.098, 8.596, 18.141], [2.385, 0.01, 19.79], [9.004, 1.77, 21.718], [0.019, 0.114, 16.332], [1.036, 5.268, 21.917], [5.165, 0.02, 22.213], [3.653, 5.212, 19.585], [4.666, 2.173, 12.52], [7.651, 0.229, 19.649], [10.214, 3.48, 20.072], [3.749, 8.774, 21.73], [10.146, 5.346, 18.119], [10.116, 7.021, 20.135], [4.807, 3.488, 20.13], [7.712, 3.561, 19.354], [6.279, 8.771, 21.917], [5.168, 3.519, 22.21], [1.039, 3.702, 18.104], [9.757, 2.396, 17.734], [6.281, 1.768, 21.924], [2.37, 0.612, 12.627], [10.422, 7.02, 22.199], [3.484, 8.829, 19.634], [9.054, 7.023, 23.668], [6.611, 0.018, 23.735], [7.756, 8.771, 23.302], [9.007, 5.272, 21.715], [5.973, 7.179, 18.352], [1.357, 3.52, 23.737], [9.052, 0.022, 23.678], [3.753, 1.766, 21.73], [2.415, 7.074, 20.01], [0.905, 10.323, 18.22], [7.903, 7.549, 14.204], [7.759, 1.769, 23.306], [10.419, 0.022, 22.203], [3.801, 3.515, 23.686], [6.149, 0.015, 18.312], [8.84, 1.925, 19.565], [6.281, 5.271, 21.916], [6.612, 3.523, 23.731], [1.359, 7.017, 23.731], [4.954, 7.119, 20.066], [9.052, 3.521, 23.671], [0.98, 7.011, 18.599], [3.753, 5.266, 21.73], [9.227, 1.566, 15.98], [1.035, 1.771, 21.921], [6.613, 7.022, 23.73], [7.303, 8.79, 18.023], [2.091, 8.683, 18.013], [5.584, 7.058, 15.898], [4.579, 6.913, 15.322], [3.161, 9.417, 11.398], [3.029, 1.135, 16.312], [5.966, 3.365, 17.89], [0.09, 2.49, 14.766], [9.102, 9.508, 13.882], [1.109, 0.085, 14.367], [4.722, 1.476, 17.978], [3.596, 6.791, 14.742], [8.518, 8.512, 14.034], [7.456, 1.038, 16.965], [6.117, 1.506, 15.181], [5.101, 9.662, 13.367]]}, "structure_after_r2SCAN": {"cell_angstrom": [10.5, 10.5, 29.0], "elements": "O O Si O Si O Si O O O O Si O Si O O Si O O O O O O Si O O O O Si O O O Si Si Si O O Si O O Si O Si O O Si Si O O Si O Si Si O Si Si O O O O O O O O O O O Si O O Si Si O O Hf Hf O O O Hf Hf O O O O Hf Hf O Hf O Hf Hf O O O O O O O Hf Hf O O O O O O O O O Hf Hf O O O Hf Hf O O Hf O Hf O O O O Hf O Hf Hf O Hf Hf O O O O O Hf O Hf O O O O O C Ag Ag Ag O O Ag O O C O Ag Ag", "tags": "000011001110110101010000001100001000010110110011101011110100011001001010111221221112122122212111212211112111122112121222212221112221122212121221111111111111111", "positions_angstrom": [[2.664, 7.051, 7.48], [5.564, 3.476, 7.951], [6.219, 0.589, 6.981], [2.446, 10.055, 8.891], [1.613, 3.819, 14.551], [6.428, 9.432, 9.724], [6.163, 3.412, 6.451], [1.375, 8.033, 5.447], [2.933, 2.981, 14.073], [6.802, 6.849, 10.084], [9.666, 1.724, 12.088], [8.824, 4.387, 7.269], [1.373, 4.959, 13.388], [5.788, 2.632, 11.263], [7.292, 1.156, 8.093], [1.861, 4.425, 15.995], [5.41, 6.345, 5.957], [4.266, 7.414, 9.633], [6.736, 7.254, 5.648], [8.576, 0.717, 10.111], [0.376, 8.959, 7.698], [8.032, 5.595, 7.949], [9.531, 3.603, 8.509], [0.558, 3.048, 8.531], [3.46, 4.846, 8.53], [6.916, 9.828, 6.247], [10.369, 6.864, 12.202], [5.982, 1.273, 10.42], [0.179, 8.973, 6.1], [4.008, 6.889, 5.263], [3.392, 2.081, 8.551], [5.607, 4.732, 5.633], [0.241, 5.23, 12.301], [7.649, 8.38, 6.439], [3.836, 6.4, 8.407], [9.908, 4.815, 6.128], [5.872, 1.86, 5.984], [10.052, 1.21, 10.596], [5.21, 6.528, 7.556], [1.261, 7.962, 10.017], [8.644, 2.897, 12.656], [7.77, 8.082, 8.049], [5.69, 8.041, 10.314], [9.42, 6.952, 9.69], [9.162, 8.438, 5.801], [3.307, 0.58, 7.929], [7.985, 6.817, 8.993], [0.325, 10.306, 10.261], [9.427, 4.324, 12.473], [0.934, 4.253, 6.023], [0.801, 5.304, 10.709], [4.21, 3.451, 8.815], [7.086, 0.441, 9.594], [4.368, 0.765, 14.489], [1.018, 9.341, 9.156], [3.627, 1.706, 13.34], [0.987, 2.714, 5.401], [4.819, 3.563, 10.335], [1.383, 4.032, 7.552], [1.86, 5.415, 5.389], [4.829, 0.07, 7.677], [0.551, 2.437, 10.056], [8.255, 2.495, 14.165], [2.594, 0.757, 6.474], [7.766, 3.491, 6.469], [7.272, 3.106, 11.743], [0.278, 0.039, 5.594], [2.464, 6.873, 5.86], [5.281, 8.272, 11.832], [0.528, 1.597, 7.783], [0.229, 6.85, 10.593], [1.073, 1.298, 6.253], [5.381, 6.142, 17.85], [2.182, 2.315, 17.883], [9.264, 5.828, 19.489], [2.895, 9.429, 23.151], [1.424, 9.432, 21.758], [2.769, 4.176, 19.449], [9.395, 9.44, 21.55], [2.897, 2.427, 23.15], [9.094, 9.413, 19.366], [10.519, 0.734, 19.719], [5.32, 11.134, 19.93], [1.749, 0.68, 23.572], [8.043, 7.429, 19.279], [2.896, 5.925, 23.148], [10.812, 4.178, 22.035], [2.565, 6.072, 17.91], [8.149, 5.93, 23.135], [4.194, 7.678, 23.521], [5.559, 7.679, 22.045], [3.861, 2.436, 19.439], [4.192, 0.678, 23.526], [5.178, 9.483, 17.885], [10.467, 9.215, 18.009], [2.758, 0.639, 19.639], [9.396, 2.429, 21.553], [0.279, 0.65, 16.247], [1.427, 5.928, 21.752], [5.556, 0.679, 22.048], [4.023, 5.848, 19.396], [4.909, 2.312, 12.56], [8.021, 0.9, 19.486], [10.605, 4.139, 19.898], [4.141, 9.433, 21.565], [10.508, 5.977, 17.937], [10.522, 7.647, 19.97], [5.184, 4.153, 19.943], [8.089, 4.222, 19.226], [6.671, 9.43, 21.752], [5.56, 4.178, 22.045], [1.383, 4.323, 17.939], [10.07, 2.986, 17.59], [6.673, 2.427, 21.758], [2.562, 0.806, 12.534], [10.814, 7.68, 22.034], [3.858, 9.466, 19.472], [9.446, 7.682, 23.503], [7.003, 0.677, 23.57], [8.148, 9.431, 23.137], [9.399, 5.931, 21.55], [6.371, 7.83, 18.212], [1.749, 4.179, 23.572], [9.444, 0.682, 23.514], [4.145, 2.426, 21.564], [2.809, 7.688, 19.814], [1.261, 10.946, 18.111], [8.952, 7.061, 14.849], [8.15, 2.428, 23.141], [10.811, 0.682, 22.038], [4.193, 4.175, 23.521], [6.493, 0.65, 18.182], [9.192, 2.58, 19.44], [6.673, 5.93, 21.751], [7.004, 4.183, 23.566], [1.751, 7.677, 23.566], [5.349, 7.773, 19.905], [9.444, 4.181, 23.506], [1.365, 7.633, 18.419], [4.145, 5.925, 21.565], [9.499, 2.082, 15.893], [1.427, 2.43, 21.756], [7.005, 7.681, 23.565], [7.682, 9.449, 17.893], [2.46, 9.323, 17.851], [6.113, 7.72, 15.717], [5.056, 7.364, 15.362], [3.213, 9.465, 11.479], [3.4, 1.501, 16.288], [6.372, 4.05, 17.705], [0.303, 2.901, 14.59], [9.67, 9.126, 14.097], [1.274, 0.384, 14.294], [5.078, 2.14, 17.838], [4.022, 7.045, 14.982], [9.32, 8.083, 14.467], [7.702, 1.652, 16.8], [6.316, 1.532, 15.071], [5.271, 9.712, 13.322]]}, "run_times": ["melt and quench of 2 cells with the learned potential PET-MAD, 64 runs (159 atoms): 2,135 to 7,452 s each on 4 vCPUs (AMD EPYC, Intel Xeon).", "r²SCAN relaxation, 126 runs (159 atoms): 114 to 886 s each on 16 vCPUs (AMD EPYC, Intel Xeon).", "HSE06 single point, 4 runs (159 atoms): 567 to 666 s each on 16 vCPUs (AMD EPYC, Intel Xeon)."]}